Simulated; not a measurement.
{"formula": "MgZnGa2", "space_group": "P4/mmm", "property": "optical response and colour of a metal", "method": {"name": "r²SCAN", "program": "dft", "known_error": "In our tests on 21 metals, its reflectance near 633 nm missed the measured one by 4 percentage points in the median, but by 19 to 28 in copper, TiN and AuAl₂, and in an earlier test by 38 in VN."}, "notes": ["The spectrum is that of independent particles, without local fields or spin–orbit coupling. The free electrons' damping isn't calculated, but taken as 0.1 eV. The transitions between bands are smeared by 0.1 eV, and their lifetimes, which would smooth peaks and dips, are left out.", "A reflectance is a flat surface's at normal incidence, and the colour is that of its mirror reflection in daylight. They and ε are means over polarisations. The film is free-standing and has that mean ε, and the sunlight is AM1.5G. The sphere is far smaller than the wavelength, and a value for a range is a mean over photon energy.", "The lowest plasmon is taken as the first energy at which ε₁ rises through zero with an ε₂ under 2, or under 5 if that zero is sharp. The strongest peak of energy loss can lie far higher. Over 8 eV ε₁ often grazes zero, so the plasmon can be many eV wide, and another zero could have counted. Its energy hasn't been tested against measurement."], "values": {"unscreened_plasma_energy_of_free_electrons_eV": 10.47, "least_unscreened_plasma_energy_over_polarisations_eV": 9.92, "polarisation_of_plasmon_and_onset": "none, as they are those of the mean ε", "lowest_plasmon_eV": 13.47, "interband_onset_eV": null, "reflectance_percent": {"450 nm": 86, "550 nm": 86, "633 nm": 84, "650 nm": 85}, "permittivity_at_633_nm": {"ε1": -39, "ε2": 25}, "interband_ε2": {"0.5 eV": 37, "0.75 eV": 45, "1 eV": 37, "1.25 eV": 49, "1.5 eV": 40, "2 eV": 24, "3 eV": 7.6, "5 eV": 1.9}, "plasmonic_quality_−ε1/ε2_at_633_nm": 1.5, "colour_CIELAB": {"L*": 94, "a*": -1, "b*": 0, "C*": 1}, "sunlight_absorbed_by_an_opaque_piece_percent": 14, "daylight_through_a_10_nm_film_percent": 11, "width_of_hyperbolic_range_eV": 0.0, "absorption_of_a_small_sphere_in_water_um2_per_um3": {"400 to 700 nm": 4.4, "700 to 1350 nm": 1.5}, "mean_interband_ε2_from_800_to_2500_nm": 44}, "structure": {"cell": {"a": 4.071, "c": 4.078}, "sites": [["Mg", "1a", 0, 0, 0], ["Zn", "1c", 0.5, 0.5, 0], ["Ga", "2e", 0, 0.5, 0.5]], "relaxed_in": "r²SCAN", "starting_structure": "a calculated one from the Alexandria database"}, "ground_state": {"method": "r²SCAN", "program": "dft", "energy_above_hull_meV_per_atom": 81, "magnetic_order": "none"}, "notes_on_the_results": {"notes": ["The free electrons' plasma energy is 10.47 eV (10.7 across c and 9.9 along c). With the transitions between bands, the lowest plasmon lies at 13.47 eV, where the mean ε₁ rises through zero and ε₂, with the free electrons' part, is 0.22.", "Up to 8 eV, the mean ε₂ of the transitions between bands has local peaks of 49 at 0.7 eV and 56 at 1.3 eV. It is already over 1 at 0.3 eV, the lowest energy that is looked at, so no onset is given. A clear window, in which it stays under 1 just above the plasmon, is looked for only where the plasmon lies under 5 eV.", "At 633 nm, by axis, ε is −46 + 21i across c and −24 + 33i along c. Depending on the polarisation, it reflects 89% across c and 76% along c, a contrast of 13 points.", "Between 0.5 and 5 eV, a small sphere of it in water absorbs with its most prominent peak at 1.52 eV, where its cross-section for each volume is 2.4 μm² per μm³ and ε is −13 + 29i for the polarisation that absorbs most. By 5 eV that cross-section has risen further, to 52. The sphere's plasmon needs ε₁ near −3.5 and a small ε₂.", "The remaining notes are on the crystal's structure and ground state.", "Another structure of this formula, one from Alexandria in space group Pnma, lies 45 meV per atom below the crystal."]}, "run_times": {"this_property": ["r²SCAN single point with independent-particle optics (4 atoms, 864 k-points, 47 bands, k·p interpolation between the k-points): 52 s on 4 vCPUs (Intel Xeon)."]}}